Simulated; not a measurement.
{"material": "amorphous SiO₂/largely crystalline HfO₂ with an oxide layer of 75% Ac and 25% Pm", "family": "dipole layers between amorphous silica and largely crystalline hafnia", "design": {"dopant": "Ac", "codopant": "Pm", "share": 25}, "added_cations_1e14_per_cm2": {"Ac": 5.44, "Pm": 1.81}, "method": "Learned potentials made this structure. NEP89 quenched the two films, and PET-MAD relaxed them, and then, with every mass set to 25 u, melted the middle of the stack at 5000 K, held it at 3200 K for 4.5 ps, cooled it to 1400 K in 9 ps and then to 100 K, and relaxed it. r²SCAN in our DFT code at 500 eV (PAW, Γ point, dipole correction) then relaxed it for up to 12 steps, towards 0.12 eV/Å. Atoms tagged 0 stayed where the potentials put them, and those tagged 2 moved as one body. The undoped stacks' and crystalline oxides' values were calculated beforehand in our DFT code, with the same PAW files. A threshold shift is the vacuum step of a blank, which is the same stack with a layer of HfO₂, less this stack's. The learned potential is poor for open 4f shells, so it melted La in place of Pm, and only the DFT relaxation tells the two apart. There Pm is trivalent, with its 4f electrons held in the core, so their levels are left out of the gap.", "check_against_measurements": "This method missed its check: for six elements, differences between mean shifts were 0.32 V off, where 0.25 was allowed and predicting no change gives 0.44. That supports a large change's direction, and not its size. The other quantities are unchecked. No measured shift was compared for Ac. No measured shift was compared for Pm.", "limits": "There is no silicon channel, gate metal or fixed charge, and the layer was put at the interface by hand. The potentials have no explicit long-range electrostatics. PET-MAD's energies favour large dipoles more than r²SCAN's do, so it probably exaggerates differences between layers. The slab's free faces can set its gap. The melt's height is fixed by an assumed volume for each oxide, which the added thickness mostly repeats.", "note": "This is one small glass. Its step scatters from glass to glass by 0.6 to 1.2 V, depending on the layer, so only the mean of many is a prediction. A state's shares are as our DFT code divides it among the atoms, and another division would give other shares.", "caution": "Some of these results are doubtful; see the notes after them.", "zero_of_the_shifts": "The blank only adds HfO₂ to HfO₂, which should shift nothing, yet its vacuum step lies 0.26 ± 0.05 V from that of the stack with no layer, for an unknown cause. So the zero of these shifts is unsure by about that much, and those from the blank were mostly more negative than the measured ones.", "threshold_shift_of_all_cells_V": {"mean": -0.536, "standard_error": 0.059, "cells": 127, "mean_from_the_stack_with_no_layer": -0.267}, "r2SCAN": {"vacuum_step_hafnia_less_silica_eV": -0.77, "slab_gap_eV": 3.394, "highest_filled_state_shares": {"O": 0.93, "Si": 0.01, "Hf": 0.0, "Ac": 0.04, "Pm": 0.02}, "lowest_empty_state_shares": {"O": 0.58, "Si": 0.34, "Hf": 0.01, "Ac": 0.06, "Pm": 0.01}, "threshold_shift_V": -0.284, "largest_force_left_eV_per_angstrom": 0.229, "dopants": {"Ac": {"effective_coordination_number": 5.59, "oxygen_bond_angstrom": 2.543, "share_of_its_oxygens_on_Si": 0.56, "share_of_its_oxygens_on_Hf": 0.33}, "Pm": {"effective_coordination_number": 4.75, "oxygen_bond_angstrom": 2.334, "share_of_its_oxygens_on_Si": 0.56, "share_of_its_oxygens_on_Hf": 0.22}}, "Si_O_Si_bridges": 41, "oxygens_on_one_Si": 13, "O_O_bonds": 0}, "structure_from_the_learned_potentials": {"cell_angstrom": [10.5, 10.5, 30.0], "elements": "O Si O O O Si Si Si Si O O Si O O Si O O Si O O O Si O O O O O Si Si Si O O O O O Si O Si O Si O O O Si Si O O O Si Si O O Si O Si O O O O O O Si O O Si O O O O O O Si Hf O O Hf O Hf O Hf O O Hf O Hf O O O O O Hf Hf Hf O O Hf O O O Hf O Hf O Hf O O O O Hf Hf Hf Hf O Hf O O O Hf O O O O O Hf O Hf O O O O Hf O O O O Hf O O O O O Hf O O Ac O Ac O O O O O Pm O Pm O Ac O O Ac O Ac O Ac", "tags": "00010110100001111010110111100011010001011100000110011110100001100101011122221121112222111111222122112222111122111222211221212211111221112122221111111111111111111111", "positions_angstrom": [[9.705, 2.914, 5.39], [5.353, 4.503, 6.801], [2.316, 9.972, 5.914], [6.172, 3.535, 10.671], [0.91, 6.389, 7.73], [8.411, 4.546, 13.781], [5.958, 9.623, 14.25], [0.956, 6.766, 6.131], [2.926, 9.487, 15.094], [6.154, 0.969, 7.996], [7.594, 1.298, 5.828], [10.492, 2.656, 8.54], [0.578, 3.699, 7.445], [7.355, 8.506, 10.388], [4.802, 2.767, 11.143], [1.638, 7.535, 9.975], [2.146, 10.09, 10.309], [9.18, 1.547, 6.166], [5.361, 10.02, 10.109], [6.654, 5.392, 6.421], [1.281, 3.263, 11.689], [2.632, 8.609, 10.607], [1.204, 1.643, 8.918], [9.57, 9.492, 12.602], [6.882, 4.916, 13.372], [4.843, 2.069, 12.561], [9.356, 4.225, 12.391], [7.882, 5.614, 7.427], [3.874, 9.891, 6.451], [2.011, 6.292, 8.916], [1.741, 10.155, 14.23], [6.478, 6.133, 10.195], [5.508, 2.968, 6.284], [1.865, 5.791, 12.241], [10.183, 0.298, 5.817], [0.75, 9.684, 6.38], [4.953, 0.424, 5.748], [7.81, 7.096, 9.776], [9.308, 1.839, 7.765], [2.221, 4.563, 11.31], [10.06, 10.414, 10.158], [3.762, 4.064, 11.371], [0.666, 5.363, 5.308], [6.073, 1.426, 6.43], [3.725, 6.947, 6.613], [9.153, 5.271, 6.582], [5.13, 4.514, 8.422], [1.987, 4.925, 9.718], [10.138, 3.092, 11.558], [10.303, 4.247, 6.123], [4.221, 5.457, 6.156], [9.888, 3.197, 9.949], [0.906, 0.105, 9.316], [7.68, 0.399, 11.237], [6.33, 4.64, 9.529], [3.804, 10.355, 8.015], [9.786, 1.604, 12.13], [2.442, 7.147, 5.677], [4.506, 8.368, 6.376], [0.769, 9.697, 8.013], [0.193, 8.203, 5.914], [6.583, 9.712, 11.122], [6.043, 9.298, 12.582], [7.91, 7.113, 8.077], [4.909, 0.551, 8.965], [3.712, 8.173, 11.579], [7.689, 4.542, 8.648], [4.358, 1.836, 9.843], [3.37, 6.848, 8.21], [7.044, 0.193, 14.7], [9.144, 6.67, 10.534], [9.261, 0.151, 11.554], [0.939, 6.481, 24.254], [0.93, 2.478, 22.685], [0.938, 5.004, 22.87], [4.437, 1.227, 24.266], [0.93, 3.874, 19.135], [2.819, 10.118, 18.633], [2.688, 5.33, 24.686], [0.896, 2.412, 20.592], [2.698, 5.258, 17.506], [8.308, 3.27, 14.765], [6.186, 3.89, 23.16], [6.189, 0.078, 24.692], [0.935, 1.223, 24.265], [7.935, 10.257, 22.871], [9.861, 1.171, 20.161], [3.838, 8.421, 18.813], [2.705, 9.008, 21.049], [0.586, 2.433, 14.504], [6.205, 4.552, 19.024], [4.527, 2.02, 20.492], [7.937, 6.479, 24.256], [4.433, 7.727, 22.678], [0.937, 10.259, 22.864], [9.482, 4.871, 19.21], [2.685, 2.52, 24.64], [7.932, 2.48, 22.68], [2.811, 9.964, 16.675], [9.666, 10.469, 18.29], [6.189, 7.77, 24.633], [7.936, 1.228, 24.264], [4.438, 10.255, 22.877], [2.687, 3.888, 23.164], [9.621, 3.611, 21.042], [6.276, 0.945, 20.781], [2.743, 3.542, 21.063], [7.616, 5.966, 19.553], [6.186, 9.142, 23.161], [9.686, 9.144, 23.15], [6.355, 9.854, 19.0], [2.903, 4.804, 19.389], [4.746, 5.896, 19.634], [4.437, 6.474, 24.261], [2.68, 7.772, 24.631], [9.679, 2.524, 24.642], [7.932, 7.73, 22.671], [0.921, 8.013, 20.544], [6.184, 8.577, 17.516], [9.688, 5.335, 24.684], [4.436, 5.003, 22.87], [8.344, 8.728, 18.948], [9.687, 7.775, 24.621], [4.193, 7.589, 20.565], [4.433, 2.476, 22.681], [2.685, 9.141, 23.156], [6.133, 8.057, 14.764], [6.09, 5.001, 17.102], [9.7, 8.931, 21.132], [7.966, 3.442, 18.95], [8.194, 7.624, 20.553], [9.688, 0.08, 24.682], [6.187, 5.328, 24.684], [4.652, 0.505, 18.937], [3.258, 2.74, 15.385], [7.957, 2.078, 20.475], [2.682, 0.078, 24.685], [6.165, 8.524, 20.703], [7.936, 5.007, 22.868], [0.939, 7.729, 22.667], [6.184, 2.521, 24.635], [9.685, 3.892, 23.165], [6.172, 3.508, 20.94], [4.438, 3.36, 18.974], [5.172, 6.588, 12.935], [2.369, 6.501, 20.388], [1.144, 3.553, 16.438], [10.006, 6.549, 20.249], [9.323, 9.518, 16.533], [10.409, 1.463, 17.212], [7.777, 0.745, 18.694], [2.439, 1.236, 19.939], [9.399, 0.918, 14.941], [9.133, 5.954, 14.269], [2.543, 1.706, 13.557], [4.392, 10.125, 14.532], [8.172, 7.451, 16.606], [0.882, 9.336, 18.957], [3.021, 7.895, 14.934], [5.583, 3.417, 15.17], [4.508, 5.409, 14.723], [4.343, 6.918, 16.662], [9.686, 5.503, 17.402], [10.312, 7.079, 12.497]]}, "structure_after_r2SCAN": {"cell_angstrom": [10.5, 10.5, 30.0], "elements": "O Si O O O Si Si Si Si O O Si O O Si O O Si O O O Si O O O O O Si Si Si O O O O O Si O Si O Si O O O Si Si O O O Si Si O O Si O Si O O O O O O Si O O Si O O O O O O Si Hf O O Hf O Hf O Hf O O Hf O Hf O O O O O Hf Hf Hf O O Hf O O O Hf O Hf O Hf O O O O Hf Hf Hf Hf O Hf O O O Hf O O O O O Hf O Hf O O O O Hf O O O O Hf O O O O O Hf O O Ac O Ac O O O O O Pm O Pm O Ac O O Ac O Ac O Ac", "tags": "00010110100001111010110111100011010001011100000110011110100001100101011122221121112222111111222122112222111122111222211221212211111221112122221111111111111111111111", "positions_angstrom": [[9.705, 2.914, 5.39], [5.353, 4.503, 6.801], [2.316, 9.972, 5.914], [6.195, 3.455, 10.609], [0.91, 6.389, 7.73], [8.546, 4.313, 13.703], [6.121, 9.329, 14.089], [0.956, 6.766, 6.131], [3.137, 8.897, 14.631], [6.154, 0.969, 7.996], [7.594, 1.298, 5.828], [10.492, 2.656, 8.54], [0.578, 3.699, 7.445], [7.31, 8.582, 10.079], [4.773, 2.745, 11.021], [1.633, 7.522, 9.98], [2.184, 10.054, 10.304], [9.18, 1.547, 6.166], [5.31, 10.101, 10.171], [6.654, 5.392, 6.421], [1.405, 3.13, 11.611], [2.69, 8.561, 10.586], [1.204, 1.643, 8.918], [9.516, 9.574, 12.659], [7.022, 4.612, 13.28], [4.757, 1.94, 12.384], [9.562, 4.214, 12.348], [7.882, 5.614, 7.427], [3.874, 9.891, 6.451], [2.011, 6.292, 8.916], [1.994, 9.423, 13.62], [6.492, 6.114, 10.196], [5.508, 2.968, 6.284], [1.88, 5.703, 12.212], [10.183, 0.298, 5.817], [0.75, 9.684, 6.38], [4.953, 0.424, 5.748], [7.812, 7.111, 9.757], [9.308, 1.839, 7.765], [2.259, 4.503, 11.264], [10.091, 10.329, 10.158], [3.836, 4.1, 11.263], [0.666, 5.363, 5.308], [6.073, 1.426, 6.43], [3.725, 6.947, 6.613], [9.153, 5.271, 6.582], [5.13, 4.514, 8.422], [1.998, 4.904, 9.681], [10.251, 3.054, 11.494], [10.303, 4.247, 6.123], [4.221, 5.457, 6.156], [9.938, 3.287, 9.908], [0.933, 0.087, 9.33], [7.675, 0.372, 11.15], [6.339, 4.624, 9.527], [3.804, 10.355, 8.015], [9.745, 1.616, 11.97], [2.442, 7.147, 5.677], [4.506, 8.368, 6.376], [0.769, 9.697, 8.013], [0.193, 8.203, 5.914], [6.611, 9.664, 11.014], [6.23, 9.059, 12.439], [7.91, 7.113, 8.077], [4.909, 0.551, 8.965], [3.902, 8.033, 11.33], [7.689, 4.542, 8.648], [4.295, 1.88, 9.706], [3.37, 6.848, 8.21], [7.023, 0.072, 14.546], [9.102, 6.754, 10.604], [9.244, 0.148, 11.509], [1.045, 5.666, 23.892], [1.036, 1.664, 22.324], [1.045, 4.189, 22.508], [4.543, 0.412, 23.904], [1.042, 3.137, 18.81], [2.878, 9.422, 18.176], [2.794, 4.515, 24.324], [0.989, 1.65, 20.22], [2.744, 4.622, 17.244], [8.585, 2.963, 14.592], [6.292, 3.075, 22.798], [6.295, -0.736, 24.33], [1.041, 0.409, 23.904], [8.041, 9.442, 22.51], [9.943, 0.424, 19.822], [3.746, 7.68, 18.465], [2.794, 8.261, 20.728], [0.688, 1.689, 14.204], [6.314, 3.864, 18.666], [4.603, 1.292, 20.105], [8.043, 5.665, 23.895], [4.539, 6.913, 22.316], [1.043, 9.444, 22.502], [9.595, 4.138, 18.882], [2.792, 1.706, 24.278], [8.038, 1.665, 22.318], [2.82, 9.242, 16.22], [9.748, 9.784, 17.902], [6.295, 6.955, 24.272], [8.042, 0.414, 23.902], [4.544, 9.44, 22.515], [2.793, 3.073, 22.802], [9.72, 2.849, 20.694], [6.367, 0.213, 20.413], [2.866, 2.744, 20.713], [7.732, 5.265, 19.208], [6.292, 8.327, 22.8], [9.792, 8.33, 22.788], [6.467, 9.203, 18.723], [3.001, 4.079, 19.073], [4.85, 5.197, 19.282], [4.543, 5.66, 23.899], [2.786, 6.958, 24.269], [9.785, 1.709, 24.28], [8.039, 6.915, 22.309], [1.039, 7.282, 20.16], [6.159, 7.887, 17.331], [9.794, 4.52, 24.322], [4.542, 4.189, 22.509], [8.425, 8.081, 18.63], [9.793, 6.96, 24.259], [4.286, 6.879, 20.192], [4.539, 1.661, 22.319], [2.791, 8.326, 22.794], [6.406, 7.793, 14.582], [6.249, 4.462, 16.805], [9.828, 8.176, 20.78], [8.056, 2.739, 18.606], [8.302, 6.91, 20.191], [9.794, -0.735, 24.32], [6.293, 4.514, 24.323], [4.713, -0.226, 18.576], [3.318, 2.153, 15.091], [8.051, 1.358, 20.1], [2.788, -0.737, 24.323], [6.259, 7.811, 20.4], [8.042, 4.192, 22.507], [1.045, 6.914, 22.306], [6.29, 1.706, 24.273], [9.791, 3.077, 22.803], [6.275, 2.76, 20.597], [4.557, 2.655, 18.622], [5.154, 6.291, 12.809], [2.484, 5.748, 20.105], [1.147, 3.033, 16.074], [10.116, 5.84, 19.869], [9.346, 8.939, 16.131], [10.442, 0.842, 16.913], [7.868, 0.088, 18.32], [2.501, 0.493, 19.526], [9.37, 0.482, 14.76], [9.197, 5.731, 14.285], [2.613, 1.157, 13.33], [4.523, 9.763, 14.284], [8.172, 6.774, 16.365], [0.966, 8.628, 18.572], [3.442, 7.34, 14.439], [5.711, 2.838, 14.761], [4.561, 4.837, 14.464], [4.386, 6.24, 16.416], [9.859, 4.746, 17.104], [10.367, 7.06, 12.591]]}, "notes_on_the_results": {"known_limit": "Where our DFT code holds a lanthanide's 4f shell in the core, it uses pslibrary's PAW files with an added f projector. That projector was set by agreement with VASP, so a repeat in VASP isn't wholly independent. "}, "run_times": ["melt and quench of 2 cells with the learned potential PET-MAD, 64 runs (164 atoms): 2,032 to 6,404 s each on 4 vCPUs (AMD EPYC, Intel Xeon).", "r²SCAN relaxation in our DFT code, 127 runs (164 atoms): 385 to 2,608 s each on 16 vCPUs (AMD EPYC, Intel Xeon).", "HSE06 single point in our DFT code, 4 runs (164 atoms): 927 to 1,540 s each on 16 vCPUs (AMD EPYC)."]}